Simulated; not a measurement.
{"step": "Ir(MeCp)* + O* → Ir(cyclo[C(CH2)CHCHCHCH])* + OH*", "abbreviations": {"MeCp": "methylcyclopentadienyl, C6H7"}, "face": "Ir(111)", "about": "Part of a network of reactions for the thermal atomic layer deposition of Ir on itself. The slab was cut from the crystal at rev-vdW-DF2's lattice (a = 3.859 Å), and is 11.1 Å thick, with its lowest 67% of atoms held. In rev-vdW-DF2's tests of this slab with Cl, CO and an adatom, a finer k-mesh than the energies' moved an energy of adsorption by up to 0.02 eV (1.0%), a wider cell (where the site was the same) by 0.05 eV (2.3%), and more held layers by 0.06 eV (2.9%), where the percentages are of those energies' mean size.", "method": "Plane-wave PAW DFT in our DFT code. rev-vdW-DF2 made the structures and vibrations, from starts that learned potentials proposed, and r²SCAN+rVV10, optB88-vdW and RPBE are single points on those structures. optB88-vdW is close kin to rev-vdW-DF2, so their agreement shows little, and RPBE has no dispersion, so it binds large fragments too weakly. A star marks what is adsorbed. Each fragment is alone in its cell on a clean face, where a film that grows is crowded and rough. Energies are electronic, with no zero-point energy unless they say so. The slab is Ir96, with its lowest 64 atoms held, in a cell of 1.03 nm² by 30 Å, with a dipole correction. Its k-mesh is 2×2 shifted for structures and 3×3 shifted for energies, which are extrapolated from a Gaussian smearing of 0.2 eV. Each energy had a search for lower electronic states. rev-vdW-DF2's also tested for a magnet, and the other methods have spin only where it found one. Wavenumbers are with the slab held still, so by the reduced mass the stretch of a bond to one of its atoms is too low, by up to about half where that atom is much the lighter. Reactants and products are each at their lowest found, and apart, from runs that aren't among those timed here. Atoms count as bonded within 1.22 times the sum of their covalent radii plus 0.1 Å, and hollows of different stacking aren't told apart.", "search": "The learned potential PET-MAD began 18 scans and 40 guesses with the bonds half made, and refined the lowest, which it also tried at 24 other places. Another learned potential climbed from 32 copies of the lowest tops. DFT tried 2 of the lowest paths, and a lower one may exist. Moves between sites and conformers are taken to be faster than the step. One calculator jumped between all these structures, which is the likely cause of any warning on its trajectory's energy.", "known_errors": ["Against 15 barriers of small molecules on Ru, Rh, Ir and NiAl, derived from measurements (three are those of functionals that match molecular beams, one of them RPBE), the mean absolute error was 0.41 eV (46% of the mean size) in rev-vdW-DF2, 0.50 (55%) in r²SCAN+rVV10, 0.35 (39%) in optB88-vdW and 0.16 (18%) in RPBE. On average rev-vdW-DF2 put the 7 from the gas 0.56 eV (77%) too low, the 5 splittings on the surface 0.29 eV (31%) too low and the 3 recombinations 0.28 eV (22%) too high. In rev-vdW-DF2, 29 differences between them of over 0.2 eV (0.87 on average) were 58% off, and 86% had the right sign. So rev-vdW-DF2 missed our pass mark (0.2 eV and 25%, with differences under 50% off and 85% right in sign). RPBE met it. Trends between faces are barely tested. No measured case had a halogen, a precursor or a large ligand, or was on Mo or a silicide.", "In all 26 whole reactions that were checked against tabulated enthalpies (of metal halides, carbonyls and RuO₄), all four methods put the way from the gaseous precursor to the film too far uphill, by a mean 1.6 to 1.9 eV a molecule (47% to 57% of the mean size). Their spread doesn't show this error, and how it's shared among the steps is unknown.", "A random 162 steps were searched again on PET-MAD alone, about three times as hard and from another seed. In rev-vdW-DF2 its top was over 0.1 eV lower (about 14% of a typical barrier) in 24, and that much higher in 11. Only 10 of the lower ones were converged saddles that lead to the products, and those were at most 0.5 eV lower.", "As a test of the program alone, VASP made r²SCAN+rVV10 single points on the same structures for 1099 steps of smaller fragments without spin. Its barriers differed from our DFT code's by a mean 0.004 eV (0.6% of their mean size), and by at most 0.03."], "outcome": "The top is a saddle that was converged on DFT's forces, with a negative curvature along its mode. DFT relaxations from its two sides gave the structures before and after it. Those could stop at 0.05 eV/Å, so either may be a shelf and no true minimum.", "top_above_the_reactants_eV": {"rev-vdW-DF2": 1.27, "r²SCAN+rVV10": 1.34, "optB88-vdW": 1.29, "RPBE": 1.37, "range": "0.10 eV, 8% of their mean size (0.07 eV without RPBE)"}, "reaction_energy_eV": {"rev-vdW-DF2": 0.37, "r²SCAN+rVV10": 0.3, "optB88-vdW": 0.43, "RPBE": 0.69, "range": "0.39 eV, 87% of their mean size (0.13 eV without RPBE)", "signs": "agree"}, "rates": {"about": "By transition-state theory, at kT/h over the highest in free energy of the top and the two sides, with no tunnelling, diffusion or count of equivalent paths. Where two fragments meet, a constant is per site, and is to be multiplied by both coverages. The adsorbate's atoms vibrate harmonically on a rigid slab, with imaginary modes and those under 50 cm⁻¹ raised to that, which understates the entropy of what is loosely bound.", "°C": [200, 300, 400], "forward": {"rev-vdW-DF2_zero_point_change_to_the_top_eV": -0.11, "rev-vdW-DF2_prefactor_over_the_top_at_300_°C_per_s": "1.3e+12", "log10_rate_constant_per_s": {"rev-vdW-DF2": [-0.4, 1.8, 3.4], "r²SCAN+rVV10": [-1.1, 1.3, 2.9], "optB88-vdW": [-0.6, 1.7, 3.3], "RPBE": [-1.3, 1.0, 2.7], "range": [0.9, 0.8, 0.7], "range_without_RPBE": [0.7, 0.5, 0.5]}}, "backward": {"rev-vdW-DF2_zero_point_change_to_the_top_eV": -0.1, "rev-vdW-DF2_prefactor_over_the_top_at_300_°C_per_s": "9.1e+12", "log10_rate_constant_per_s": {"rev-vdW-DF2": [4.4, 5.9, 7.0], "r²SCAN+rVV10": [2.9, 4.7, 6.0], "optB88-vdW": [4.8, 6.2, 7.3], "RPBE": [6.8, 7.9, 8.7], "range": [3.9, 3.2, 2.7], "range_without_RPBE": [1.9, 1.5, 1.3]}}}, "in_rev-vdW-DF2": {"apart": {"Ir(MeCp)*": "Ir to 3 Ir", "O*": "O to 3 Ir", "Ir(cyclo[C(CH2)CHCHCHCH])*": "Ir to 3 Ir; C to 1 Ir", "OH*": "O to 2 Ir"}, "along_the_path": {"before": {"eV_against_the_top_on_the_structures_mesh": -1.24, "parting_C2–H3_Å": 1.1, "forming_H3–O15_Å": 2.5, "bonded": "Ir to 3 Ir; O to 3 Ir"}, "top": {"eV_against_the_top_on_the_structures_mesh": 0.0, "parting_C2–H3_Å": 1.7, "forming_H3–O15_Å": 1.05, "bonded": "Ir to 3 Ir; O to 2 Ir"}, "after": {"eV_against_the_top_on_the_structures_mesh": -0.1, "parting_C2–H3_Å": 2.6, "forming_H3–O15_Å": 0.99, "bonded": "Ir to 3 Ir; O to 2 Ir"}}, "at_the_top": {"bonds_to_the_slab_Å": {"Ir1–Ir(s)": [2.51, 2.55, 2.57], "O15–Ir(s)": [2.12, 2.17]}, "own_bonds_Å": {"Ir1–C6": 2.4, "C2–C6": 1.39, "Ir1–C7": 2.22, "C6–C7": 1.46, "Ir1–C9": 2.21, "C7–C9": 1.43, "Ir1–C11": 2.19, "C9–C11": 1.44, "Ir1–C13": 2.21, "C6–C13": 1.46, "C11–C13": 1.43}, "bader_charge_e": -0.3, "bader_charges_e": {"Ir1": 0.24, "C2": -0.12, "C6": -0.03, "C7": -0.1, "C9": -0.08, "C11": -0.08, "C13": -0.1, "O15": -0.97}, "work_function_eV": {"clean": 5.75, "with_it": 4.42}, "d_band_centre_of_the_bonded_atoms_when_clean_eV": -2.13, "largest_move_of_a_slab_atom_Å": 0.1, "wavenumbers_cm-1": "77i 48 62 70 79 117 143 205 260 305 328 343 384 439 539 543 611 623 687 791 810 825 861 883 904 922 935 965 1020 1035 1041 1216 1265 1292 1349 1378 1407 1483 2151 3041 3132 3134 3135 3144 3153", "structure_Å": "Ir1 0.00 0.00 1.97; C2 -2.68 0.61 4.03; H3 -3.35 0.63 2.47; H4 -2.97 1.65 4.23; H5 -3.41 -0.17 4.29; C6 -1.34 0.27 3.95; C7 -0.18 1.17 3.85; H8 -0.24 2.25 3.87; C9 1.02 0.40 3.90; H10 2.03 0.80 3.92; C11 0.66 -0.99 3.81; H12 1.34 -1.83 3.78; C13 -0.77 -1.06 3.76; H14 -1.36 -1.97 3.68; O15 -3.86 0.75 1.56; Ir(s) 0.05 1.70 0.05; Ir(s) 1.47 -0.78 0.05; Ir(s) -1.36 -0.81 0.02; Ir(s) -4.05 -0.78 0.04; Ir(s) -2.69 1.63 0.02"}}, "run_times": ["a search for a fragment's poses with the learned potential PET-MAD (110 atoms): 206 s on 16 vCPUs (AMD EPYC).", "a search for a step's saddles with the learned potential PET-MAD (111 atoms): 1,268 s on 16 vCPUs (AMD EPYC).", "rev-vdW-DF2 search for a saddle and its ends in our DFT code, with the learned potential PET-MAD choosing the steps (111 atoms): 1,135 s on 16 vCPUs (AMD EPYC).", "rev-vdW-DF2 relaxation of a slab in our DFT code (96 atoms): 58 s on 16 vCPUs (AMD EPYC).", "rev-vdW-DF2 single point on a slab in our DFT code, with a search for lower electronic states, 3 runs (96 to 111 atoms): 37 to 516 s each on 16 vCPUs (AMD EPYC).", "r²SCAN+rVV10 single point on a slab in our DFT code, with a search for lower electronic states, 2 runs (96 to 111 atoms): 257 to 276 s each on 16 vCPUs (AMD EPYC).", "optB88-vdW single point on a slab in our DFT code, with a search for lower electronic states, 2 runs (96 to 111 atoms): 70 to 81 s each on 16 vCPUs (AMD EPYC).", "RPBE single point on a slab in our DFT code, with a search for lower electronic states, 2 runs (96 to 111 atoms): 52 to 57 s each on 16 vCPUs (AMD EPYC).", "searches for saddles and their ends with a learned potential, and not DFT (111 atoms): 28 s on one shared H100.", "rev-vdW-DF2 force constants of an adsorbate by finite differences in our DFT code, 3 runs (111 atoms): 738 to 1,198 s each on 16 vCPUs (AMD EPYC)."]}